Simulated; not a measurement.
{"material": "Ag(001) on SrHfO₃(001) (orthorhombic perovskite structure)", "family": "metal films on oxides and halides", "design": {"metal": "Ag(001)", "substrate": "SrHfO3(001)"}, "interface": "Ag(001) on SrHfO₃(001) (orthorhombic perovskite structure)", "metal_structure": "fcc", "model": "A clean film on a clean face, at 0 K. It is strained to a common cell with at least six of its atoms to a layer, and never to a smaller one or a multiple of that, even where the two lattices match, so it usually meets the face at many different sites. The work of adhesion is the work to part them, or twice the metal's surface energy if that is less. The contact angle follows from it by the Young–Dupré equation.", "method": "r²SCAN+rVV10 with PAW at 450 eV, in the DFT code. The learned potential PET-MAD searched for the face's reconstruction and the film's placing, and DFT relaxed the lowest that it found, with the ceramic's lower half held and the film's outer layers rigid. There is no dipole correction. Each material's crystal and surface energy, and an insulator's band edges, were calculated once beforehand, and aren't among this design's timed runs.", "check_against_measurements": {"summary": "The work of adhesion was compared with published wetting, mostly read at second hand (Harding 1970, Ogino 1973, Li 1992, Gladkikh 2015, and others). Nearly all is of liquid drops, whose works were divided by 0.78, the median ratio of the liquids' measured tensions to the calculated surface energies. On 46 pairs, changes were 0.73 J/m² off, against 0.84 for predicting none, but changes of substrate alone were no better than predicting none, and Fe, Co and Ni on silica came out about 1 J/m² too low. So the least change is supported only for a change of metal. A single contact angle, fitted to all pairs, does better, at 0.60. Pairs that reacted in the laboratory were left out, though some are allowed here, such as Ti on MgO. The angle was not scored, and the height and the barrier are unchecked. Three pairs that were found later, on Y₂O₃ and BaTiO₃, were missed by 0.4 to 0.6 J/m², and leave those figures nearly as they are. Only 16 of the listed crystals were compared, so the rest are unchecked, as are films of Sb, Bi and compounds.", "properties": {"work of adhesion": {"bar": "missed, with an error in a change of 0.73 J/m² where at most 0.45 was allowed, and 73% of signs right where 80% were needed", "least_change_taken_as_resolved": "0.8 J/m²"}}, "failed": {"a work of adhesion's change between two substrates": "an error in a change of 0.68 J/m², against a bar of 0.45 and 0.60 for predicting no change"}}, "known_limit": "The work to part is the strained film's, while the metal's surface energy is the unstrained one. The contact angle, the cap on the work of adhesion and any interface energy therefore mix the two, and may be biased where the strain changes the film's area by over 5%, as it does in this cell. The size of that bias wasn't calculated.", "caution": "Some of these results are doubtful; see the notes after them.", "work_of_adhesion_J_per_m2": 0.94, "work_to_part_J_per_m2": 0.94, "work_to_part_before_sides_relax_J_per_m2": 1.04, "work_to_part_by_PET_MAD_J_per_m2": 0.66, "given_back_as_sides_relax_J_per_m2": {"film": 0.04, "ceramic": 0.06}, "contact_angle_degrees": 106, "metal_surface_energy_J_per_m2": 1.29, "ceramic_surface_energy_mean_of_both_faces_J_per_m2": 1.63, "first_layer_above_highest_ceramic_atom_angstrom": 2.31, "first_layer_to_nearest_ceramic_atom": {"Ag–O": {"least_angstrom": 2.22, "mean_angstrom": 3.03, "film_atoms": 6, "film_atoms_near_the_least": 2, "near_means_within_angstrom": 0.35}, "Ag–Sr": {"least_angstrom": 3.3, "mean_angstrom": 3.7, "film_atoms": 6, "film_atoms_near_the_least": 1, "near_means_within_angstrom": 0.35}, "Ag–Hf": {"least_angstrom": 3.51, "mean_angstrom": 3.87, "film_atoms": 6, "film_atoms_near_the_least": 4, "near_means_within_angstrom": 0.35}}, "in_the_top_angstrom_of_a_cell_of_the_bare_face": "4 O, 2 Sr and 2 Hf", "area_angstrom2": 47.1, "film_principal_strains": [0.003, -0.0585], "angle_as_laid_between_film_shortest_in_plane_bond_and_face_shortest_repeat_degrees": 0.0, "k_mesh": [5, 3, 1], "electron_barrier_with_HSE06_edges_eV": 2.39, "ceramic_HSE06_gap_on_its_mesh_eV": 5.88, "barrier_range_over_the_middle_atoms_eV": 0.27, "barrier_definition": "The bulk's HSE06 conduction edge, lined up on the electrostatic potential at the slab's middle atoms, less the slab's r²SCAN+rVV10 Fermi level. The range is the span of those atoms' line-ups. That span is between single sites of a thin, relaxed slab, and isn't the mean's error. In 173 test designs the innermost atoms alone moved the mean by at most about 0.25 eV.", "bulk_HSE06_and_r2SCAN_edges_seconds_on_16_CPUs": 79, "crystals": ["SrHfO₃ is indexed in Pnma, with a = 5.781 Å, b = 8.139 Å, c = 5.754 Å, as DFT relaxed it. It started from the Materials Project's entry mp-3378, which PET-MAD relaxed first."], "structure_relaxed_by_PET_MAD": {"cell_angstrom": [[5.781, 0.0, 0.0], [0.0, 8.139, 0.0], [0.0, 0.0, 30.404]], "elements": ["O", "O", "O", "Sr", "Hf", "Hf", "Sr", "O", "O", "O", "O", "O", "O", "Sr", "Hf", "Hf", "Sr", "O", "O", "O", "O", "O", "O", "Sr", "Hf", "Hf", "Sr", "O", "O", "O", "O", "O", "O", "Sr", "Hf", "Hf", "Sr", "O", "O", "O", "Ag", "Ag", "Ag", "Ag", "Ag", "Ag", "Ag", "Ag", "Ag", "Ag", "Ag", "Ag", "Ag", "Ag", "Ag", "Ag", "Ag", "Ag", "Ag", "Ag", "Ag", "Ag", "Ag", "Ag"], "positions_angstrom": [[3.882, 8.093, 5.5], [3.882, 4.115, 5.5], [0.201, 2.034, 6.038], [2.731, 6.104, 6.349], [5.54, 0.048, 6.476], [5.539, 4.021, 6.476], [2.749, 2.035, 6.189], [0.145, 6.104, 6.472], [1.655, 3.899, 7.608], [1.655, 0.17, 7.608], [4.643, 0.25, 8.194], [4.643, 3.819, 8.194], [3.046, 6.104, 8.876], [0.161, 2.034, 9.342], [2.835, 8.123, 9.261], [2.835, 4.086, 9.261], [5.63, 6.104, 9.324], [2.79, 2.035, 9.632], [1.257, 4.371, 10.546], [1.257, 7.838, 10.546], [4.136, 7.874, 10.972], [4.135, 4.33, 10.973], [5.72, 2.035, 11.843], [2.727, 6.104, 12.137], [5.738, 8.132, 12.224], [5.737, 4.076, 12.223], [3.033, 2.034, 12.112], [0.131, 6.103, 12.588], [1.783, 3.844, 13.282], [1.785, 0.22, 13.282], [4.606, 0.197, 13.928], [4.606, 3.869, 13.927], [3.042, 6.102, 14.85], [5.64, 2.032, 15.431], [2.726, 0.034, 14.981], [2.725, 4.031, 14.982], [5.603, 6.101, 15.124], [3.036, 2.033, 15.389], [1.045, 4.163, 16.01], [1.046, 8.04, 16.009], [4.112, 7.556, 18.206], [4.157, 4.629, 18.202], [5.543, 10.167, 18.801], [7.006, 7.617, 18.189], [7.059, 4.591, 18.186], [8.497, 10.167, 18.627], [7.02, 8.693, 20.737], [5.601, 6.099, 20.273], [7.012, 3.498, 20.737], [4.103, 8.689, 20.767], [2.662, 6.092, 20.251], [4.096, 3.502, 20.767], [5.547, 7.453, 22.866], [5.547, 4.74, 22.866], [5.547, 10.166, 22.866], [8.437, 7.453, 22.866], [8.437, 4.74, 22.866], [8.437, 10.166, 22.866], [6.992, 8.81, 24.904], [6.992, 6.096, 24.904], [6.992, 3.383, 24.904], [4.101, 8.81, 24.904], [4.101, 6.096, 24.904], [4.101, 3.383, 24.904]]}, "structure_relaxed_by_DFT": {"cell_angstrom": [[5.781, 0.0, 0.0], [0.0, 8.139, 0.0], [0.0, 0.0, 30.404]], "elements": ["O", "O", "O", "Sr", "Hf", "Hf", "Sr", "O", "O", "O", "O", "O", "O", "Sr", "Hf", "Hf", "Sr", "O", "O", "O", "O", "O", "O", "Sr", "Hf", "Hf", "Sr", "O", "O", "O", "O", "O", "O", "Sr", "Hf", "Hf", "Sr", "O", "O", "O", "Ag", "Ag", "Ag", "Ag", "Ag", "Ag", "Ag", "Ag", "Ag", "Ag", "Ag", "Ag", "Ag", "Ag", "Ag", "Ag", "Ag", "Ag", "Ag", "Ag", "Ag", "Ag", "Ag", "Ag"], "positions_angstrom": [[3.882, 8.093, 5.5], [3.882, 4.115, 5.5], [0.201, 2.034, 6.038], [2.731, 6.104, 6.349], [5.54, 0.048, 6.476], [5.539, 4.021, 6.476], [2.749, 2.035, 6.189], [0.145, 6.104, 6.472], [1.655, 3.899, 7.608], [1.655, 0.17, 7.608], [4.643, 0.25, 8.194], [4.643, 3.819, 8.194], [3.046, 6.104, 8.876], [0.161, 2.034, 9.342], [2.835, 8.123, 9.261], [2.835, 4.086, 9.261], [5.63, 6.104, 9.324], [2.79, 2.035, 9.632], [1.257, 4.371, 10.546], [1.257, 7.838, 10.546], [4.136, 7.872, 10.952], [4.136, 4.337, 10.951], [5.703, 2.034, 11.831], [2.728, 6.104, 12.136], [5.739, 8.131, 12.212], [5.739, 4.077, 12.212], [3.052, 2.034, 12.125], [0.118, 6.104, 12.569], [1.774, 3.843, 13.271], [1.774, 0.226, 13.272], [4.595, 0.196, 13.903], [4.595, 3.872, 13.902], [3.021, 6.104, 14.82], [5.632, 2.034, 15.382], [2.716, 0.031, 14.971], [2.716, 4.037, 14.97], [5.59, 6.104, 15.092], [3.021, 2.034, 15.356], [1.023, 4.163, 15.963], [1.023, 8.044, 15.965], [4.139, 7.549, 18.124], [4.132, 4.647, 18.125], [5.551, 10.166, 18.676], [7.044, 7.59, 18.126], [7.036, 4.603, 18.126], [8.505, 10.167, 18.497], [7.022, 8.72, 20.61], [5.601, 6.097, 20.162], [7.024, 3.473, 20.609], [4.105, 8.707, 20.623], [2.658, 6.098, 20.164], [4.106, 3.487, 20.622], [5.561, 7.453, 22.689], [5.561, 4.74, 22.689], [5.561, 10.166, 22.689], [8.452, 7.453, 22.689], [8.452, 4.74, 22.689], [8.452, 10.166, 22.689], [7.006, 8.81, 24.727], [7.006, 6.096, 24.727], [7.006, 3.383, 24.727], [4.116, 8.81, 24.727], [4.116, 6.096, 24.727], [4.116, 3.383, 24.727]]}, "notes_on_the_results": {"warnings": ["The first layer's atoms have moved sideways against one another by 0.7 Å in rms, so that layer has turned or rearranged under the rest of the film, and the results are for that structure. In PET-MAD this placing takes 0.66 J/m² to part, against a median of 0.57 for all 16."]}, "run_times": ["search of a film's placings with PET-MAD (64 atoms): 79 s on 16 vCPUs (AMD EPYC).", "r²SCAN+rVV10 relaxation of a slab, 5 runs (24 to 64 atoms): 30 to 226 s each on 16 vCPUs (AMD EPYC, Intel Xeon).", "r²SCAN+rVV10 levels of a slab (64 atoms): 117 s on 16 vCPUs (Intel Xeon)."]}